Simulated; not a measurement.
{"formula": "NdAuSb2", "space_group": "P4/nmm", "property": "optical response and colour of a metal", "method": {"name": "r²SCAN+rVV10", "program": "our DFT code", "known_error": "In our tests on 21 metals, its reflectance near 633 nm missed the measured one by 4 percentage points in the median, but by 19 to 28 in copper, TiN and AuAl₂, and in an earlier test by 38 in VN."}, "notes": ["The spectrum is that of independent particles, without local fields or spin–orbit coupling. The free electrons' damping isn't calculated, but taken as 0.1 eV. The transitions between bands are smeared by 0.1 eV, and their lifetimes, which would smooth peaks and dips, are left out.", "A reflectance is a flat surface's at normal incidence, and the colour is that of its mirror reflection in daylight. They and ε are means over polarisations. The film is free-standing and has that mean ε, and the sunlight is AM1.5G. The sphere is far smaller than the wavelength, and a value for a range is a mean over photon energy. The dip is the lowest clear local minimum from 390 to 750 nm, and its place is only rough.", "The lowest plasmon is taken as the first energy at which ε₁ rises through zero with an ε₂ under 2, or under 5 if that zero is sharp. The strongest peak of energy loss can lie far higher. Over 8 eV ε₁ often grazes zero, so the plasmon can be many eV wide, and another zero could have counted. Its energy hasn't been tested against measurement.", "The remaining notes are on the crystal's structure and ground state.", "Nd is calculated as trivalent, with its 4f electrons held in the core, so their moment and levels are left out. Its PAW file is pslibrary's, regenerated with an added f projector that was set by agreement with VASP.", "The ground state's values with spin–orbit coupling are our DFT code's without it, plus the changes that VASP finds in r²SCAN, since our DFT code can't add it with our PAW files that hold 4f electrons in the core."], "structure": {"origin_choice": 2, "cell": {"a": 4.388, "c": 10.415}, "sites": [["Nd", "2c", 0.25, 0.25, 0.2566], ["Au", "2a", 0.75, 0.25, 0], ["Sb", "2b", 0.75, 0.25, 0.5], ["Sb", "2c", 0.25, 0.25, 0.8262]], "relaxed_in": "r²SCAN+rVV10", "starting_structure": "a calculated one from the Materials Project"}, "values": {"unscreened_plasma_energy_of_free_electrons_eV": 4.76, "least_unscreened_plasma_energy_over_polarisations_eV": 2.21, "polarisation_of_plasmon_and_onset": "across c", "lowest_plasmon_eV": 14.39, "interband_onset_eV": null, "reflectance_percent": {"450 nm": 56, "550 nm": 55, "633 nm": 53, "650 nm": 52}, "permittivity_at_633_nm": {"ε1": 6.6, "ε2": 23}, "dip_in_reflectance": {"wavelength_nm": 670, "reflectance_percent": 52}, "interband_ε2": {"0.5 eV": 21, "0.75 eV": 24, "1 eV": 19, "1.25 eV": 20, "1.5 eV": 20, "2 eV": 23, "3 eV": 17, "5 eV": 6.9}, "colour_CIELAB": {"L*": 79, "a*": -1, "b*": -1, "C*": 1}, "sunlight_absorbed_by_an_opaque_piece_percent": 43, "daylight_through_a_10_nm_film_percent": 19, "width_of_hyperbolic_range_eV": 0.07, "absorption_of_a_small_sphere_in_water_um2_per_um3": {"400 to 700 nm": 12, "700 to 1350 nm": 5.1}, "mean_interband_ε2_from_800_to_2500_nm": 21}, "ground_state": {"method": "r²SCAN+rVV10", "program": "our DFT code", "energy_above_hull_meV_per_atom": 34, "magnetic_order_without_4f_moments": "none"}, "notes_on_the_results": {"notes": ["The free electrons' plasma energy is 4.76 eV (5.6 across c and 2.2 along c). The plasmon is given for light polarised across c, where the crystal conducts best. That polarisation's ε₁ first rises through zero at 1.53 eV, but with an ε₂ of 21 that is too damped to count as a plasmon. The lowest zero that is sharp, or has little loss, is the plasmon at 14.39 eV.", "Up to 8 eV, the mean ε₂ of the transitions between bands has a local peak of 24 at 2.1 eV. For light polarised across c, the ε₂ of the transitions between bands is already over 1 at 0.3 eV, the lowest energy that is looked at, so no onset is given. A clear window, in which it stays under 1 just above the plasmon, is looked for only where the plasmon lies under 5 eV.", "At 633 nm, depending on the polarisation, it reflects 54% across c and 51% along c, a contrast of 3 points.", "The absorption of a small sphere of it in water has no strong, clear peak between 0.5 and 5 eV, but rises to 76 μm² per μm³ by 5 eV. The sphere's plasmon needs ε₁ near −3.5 and a small ε₂.", "From 0.73 eV to 0.80 eV the crystal is hyperbolic: ε₁ is negative for one polarisation and positive for another, and in both larger in size than ε₂. The loss matters least at 0.76 eV, where ε is −38 + 37i across c and 15 + 13i along c. Its lower end is set by the positive ε₁, and just beyond it ε is 13 + 13i along c. Its upper end is set by the negative ε₁, and just beyond it ε is −32 + 33i across c.", "r²SCAN+rVV10 puts the filled d bands of Au too high, so any transitions from them begin too low, in a true metal by some tenths of an eV. The 4f electrons of Nd are held in the core, so every transition from or to them is missing."]}, "run_times": {"this_property": ["Our DFT code, r²SCAN+rVV10 single point with independent-particle optics (8 atoms, 294 k-points, 66 empty bands): 21 min on 4 vCPUs (AMD EPYC)."]}}